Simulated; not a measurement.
{"formula": "C5HF4N", "space_group": "Pnma", "property": "effective masses", "method": {"name": "r²SCAN+rVV10 without spin–orbit coupling or phonons, as the bare bands' conductivity masses, averaged over each edge's carriers at 300 K", "program": "The DFT code and BoltzTraP2 26.3.1"}, "notes": ["A carrier's mass is the harmonic mean over directions.", "The distance to the next band is the least at one k-point, among the states within 0.1 eV of the edge.", "A density-of-states mass gives the effective density of states at 300 K, and can lie under the conductivity mass where a band isn't parabolic.", "Values are capped at 50 mₑ. A heavier mass is only rough, and the interpolation's noise can make it far too light.", "The remaining notes are on the crystal's structure and ground state.", "In a crystal of molecules, the gap in r²SCAN+rVV10 was typically 35 to 45% narrower than by G₀W₀ in our tests."], "caution": "Some of these results are doubtful; see the notes after them.", "structure": {"cell": {"a": 6.477, "b": 7.571, "c": 9.935}, "sites": [["C", "4c", 0.2082, 0.25, 0.0119], ["C", "8d", 0.1048, 0.602, 0.3389], ["C", "8d", 0.2286, 0.5943, 0.4525], ["H", "4c", 0.1115, 0.25, 0.1005], ["N", "4c", 0.4563, 0.25, 0.7842], ["F", "8d", 0.0396, 0.0481, 0.2821], ["F", "8d", 0.215, 0.562, 1.0031]], "relaxed_in": "r²SCAN+rVV10", "starting_structure": "a measured one from the Crystallography Open Database"}, "values": {"electron_mass_mₑ": 2.9, "electron_masses_by_direction_mₑ": {"along b": 2.1, "along a": 2.5, "along c": 5.7}, "electron_density_of_states_mass_mₑ": 3.0, "effective_density_of_conduction_states_at_300_K_per_cm3": 1.3e+20, "conduction_bottom_at": "Γ", "distance_to_the_next_conduction_band_eV": 0.0, "hole_mass_mₑ": 20, "hole_masses_by_direction_mₑ": {"along b": 9.2, "along a": 28, "along c": "over 50"}, "hole_density_of_states_mass_mₑ": 15, "effective_density_of_valence_states_at_300_K_per_cm3": 1.4e+21, "valence_top_at": "Γ", "distance_to_the_next_valence_band_eV": 0.0}, "ground_state": {"method": "r²SCAN+rVV10", "program": "dft", "energy_above_hull_meV_per_atom": 287, "magnetic_order": "none"}, "notes_on_the_results": {"notes": ["Holes, whose edge lies at Γ: 9.20 mₑ along b, 27.8 along a and 120 along c, with a harmonic mean of 19.6. Their density-of-states mass, with all bands and valleys, is 14.8 mₑ. At the edge's own wavevector, the next band lies 0.03 eV lower. Among the states within 0.1 eV of the edge, that vertical distance falls to zero.", "The remaining notes are on the crystal's structure and ground state.", "Its volume ends 7% smaller than in the measured structure from which it began. The calculation leaves out thermal and zero-point expansion."], "on_the_method": {"known_error": "We have no test on crystals of molecules or on bands as narrow as its holes', whose masses depend strongly on the functional, and whose real carriers often hop as small polarons."}}, "run_times": {"this_property": ["r²SCAN+rVV10 single point with band energies, 5 runs (44 atoms, 24 k-points): from 9 s (bands at 30 k-points) to 46 s (bands at 320 k-points) on 16 vCPUs (AMD EPYC), summing to 2.4 min.", "BoltzTraP2, band interpolation and Boltzmann transport (44 atoms, 8 bands, 206 irreducible k-points): 4 s on 4 vCPUs (AMD EPYC).", "Together these used 39 vCPU-minutes."]}}